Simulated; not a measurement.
{"formula": "Mn3V2O8", "space_group": "Cmce", "property": "band gap", "method": {"name": "HSE06, without phonons or spin–orbit coupling", "program": "dft", "known_error": "In our tests on 44 magnetic insulators of 3d metals, HSE06 missed the measured gap, mostly an edge of absorption, by 0.7 eV on average, and was usually too wide."}, "notes": ["The least direct gap is taken within one spin.", "HSE06's band edges were sought on its k-mesh, at points where the ground state's bands lie at or near their edges, and where its own levels pointed to a narrower gap. So a place that symmetry doesn't fix is usually taken from those bands, and is only rough.", "Excitations within a partly filled d shell can absorb light far below this gap.", "Coordinates of k are in the reciprocal axes of the conventional cell.", "The remaining notes are on the crystal's structure and ground state.", "A non-collinear magnetic order, of which none was calculated, may be lower.", "r²SCAN+U can choose the wrong magnetic order, or give one to a crystal that really has none."], "caution": "The crystal's structure or ground state is in some doubt; see the notes after the results.", "structure": {"cell": {"a": 6.223, "b": 11.736, "c": 8.473}, "sites": [["Mn", "4a", 0, 0, 0], ["Mn", "8e", 0.25, 0.1365, 0.25], ["V", "8f", 0, 0.121, 0.6188], ["O", "8f", 0, 0.0018, 0.7499], ["O", "8f", 0, 0.2466, 0.7235], ["O", "16g", 0.2239, 0.1173, 0.5027]], "relaxed_in": "r²SCAN+U (U = 1.7 eV on Mn and 1 eV on V)", "starting_structure": "a measured one from the Crystallography Open Database"}, "values": {"band_gap_eV": 2.99, "gap_type": "indirect", "valence_top_at": "zone-boundary point k = (0, 1, 0)", "conduction_bottom_at": "near k = (0.57, 0.04, 0.5)", "least_direct_gap_eV": 3.06, "least_direct_gap_at": "zone-boundary point k = (0, 1, 0)", "sizes_of_the_largest_moments_within_atomic_spheres_μB": {"Mn": 4.18}}, "measured": ["Measured: ordered moment 4 μB (for Mn, 3.04 K, neutron powder diffraction).", "Measured: ordered moment 3.9 μB (for Mn, 3.04 K, neutron powder diffraction)."], "ground_state": {"method": "r²SCAN+U", "program": "dft", "energy_above_hull_meV_per_atom": 0, "band_gap_eV": 2.02, "magnetic_order": "ferrimagnetic", "kind_of_order_is_decided_in_this_method": false}, "notes_on_the_results": {"notes": ["Both edges belong to the majority spin.", "The remaining notes are on the crystal's structure and ground state.", "The magnetic order is undecided, since the lowest states are too close to rank with confidence.", "The gap depends on the order: in r²SCAN+U and on the same k-points, another state, with opposed spins and no net moment, has a gap that is 0.27 eV wider."]}, "run_times": {"this_property": ["HSE06 single point with band energies (26 atoms, 32 k-points, bands at 1 k-point, spin-polarised): 2.4 min on 16 vCPUs (Intel Xeon)."]}}